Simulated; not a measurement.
{"formula": "KTl3In2I6", "space_group": "C2/m", "property": "Bader charges", "method": {"name": "r²SCAN+rVV10, with Bader's analysis of the density", "program": "our DFT code", "known_error": "In our tests on over 100 crystals, our DFT code's and VASP's mean charges of an element differed by 0.01 e in the median, and by about 0.3 e at most, in perchlorates, where our DFT code's match a calculation with all the electrons."}, "notes": ["A Bader charge is not an oxidation state: in a salt it's usually smaller, and in an alloy it also counts how the atoms share the space.", "Our own script averages the atoms' charges, and gives any maximum of the density on a bond between two like atoms of a non-metal or metalloid to those atoms.", "The values leave out spin–orbit coupling.", "The remaining notes are on the crystal's structure and ground state.", "Without spin–orbit coupling, the gap in r²SCAN+rVV10 of a halide of Tl or Pb is typically about 10% too narrow.", "With spin–orbit coupling a gap in r²SCAN+rVV10 is usually too narrow, so it needn't be nearer the real one than the gap without."], "values": {"mean_charges_e": {"K": 0.82, "Tl": 0.59, "In": 0.63, "I": -0.64}, "mean_basin_volumes_Å3": {"K": 22.4, "Tl": 33.9, "In": 32.5, "I": 52.1}}, "structure": {"cell": {"a": 8.504, "b": 14.734, "c": 8.499, "beta": 109.49}, "sites": [["K", "2a", 0, 0, 0], ["Tl", "2d", 0, 0.5, 0.5], ["Tl", "4h", 0, 0.1657, 0.5], ["In", "4g", 0, 0.3329, 0], ["I", "4i", 0.2518, 0, 0.753], ["I", "8j", 0.2505, 0.333, 0.7526]], "relaxed_in": "r²SCAN+rVV10", "starting_structure": "a calculated one from the Alexandria database"}, "ground_state": {"method": "r²SCAN+rVV10", "program": "our DFT code", "energy_above_hull_meV_per_atom": 33, "magnetic_order": "none"}, "run_times": {"this_property": ["Our DFT code, r²SCAN+rVV10 single point with Bader charges (12 atoms, 100 k-points): 13 s on 16 vCPUs (AMD EPYC)."]}}